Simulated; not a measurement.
{"formula": "Sc4RuAg", "space_group": "P4/mmm", "property": "magnetic ground state among collinear orders", "method": {"name": "r²SCAN", "program": "dft", "known_error": "On metals with no moment on V to Ni or in an f shell in our tests, it told rightly whether a magnet has a net moment or is an antiferromagnet in 4 of 7, gave moments to 7 of 18 that have no magnetic order, and made weak magnets' moments several times too large. Its competing phases and elements may have used any of our builds. Put on one zero, their energies agreed within 0.13 meV per atom in nine of ten, but about one magnetic run in fifty ended in another state."}, "notes": ["The moments are spins alone, and a site's is that within a sphere whose radius is about 0.4 of its atom's shortest bond.", "A label such as Sc1 counts that element's sites, in the structure's order.", "The polarisation is averaged over about 0.1 eV.", "r²SCAN can give a metal moments that are too large, or that the real one lacks, and can choose the wrong order."], "caution": "Some of these results are doubtful; see the notes after them.", "structure": {"cell": {"a": 3.303, "c": 11.199}, "sites": [["Sc", "2g", 0, 0, 0.3389], ["Sc", "2h", 0.5, 0.5, 0.1338], ["Ru", "1a", 0, 0, 0], ["Ag", "1d", 0.5, 0.5, 0.5]], "relaxed_in": "r²SCAN", "starting_structure": "a calculated one from the Alexandria database"}, "values": {"magnetic_order": "ferromagnetic", "kind_of_order_is_decided_in_this_method": null, "net_moment_μB_per_formula_unit": 2.36, "magnetisation_T": 0.23, "site_moments_μB": {"Sc1": 0.48, "Sc2": 0.16, "Ru": 0.09}, "spin_polarisation_at_fermi_level_percent": 35, "list_of_orders": [{"order": "parallel spins", "energy_meV_per_magnetic_atom": 0}, {"order": "spins opposed in all of the Sc2–Sc2 pairs at 3.00 Å", "energy_meV_per_magnetic_atom": 25}]}, "ground_state": {"method": "r²SCAN", "program": "dft", "energy_above_hull_meV_per_atom": 73}, "notes_on_the_results": {"notes": ["By their coarse meshes of k-points, the list's energies can be several meV off.", "This is the lowest state found from 18 collinear starts. The list's distances and energies, per magnetic atom, are from rougher runs with fewer k-points, on one structure close to the final one. With the two compared states relaxed and with the full k-points, the best other state lies 17.1 meV per magnetic atom higher. The atoms that count as magnetic here are half of the Sc.", "Parallel spins end 39 meV per magnetic atom lower from a later start than from an earlier one, which may come from another structure, other moments or another filling of the orbitals.", "An antiferromagnet with a longer period may be lower."]}}